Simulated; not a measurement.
{"formula": "Mo2Pt9Cu", "space_group": "P4/mmm", "property": "relaxed structure and formation energy", "method": {"name": "r²SCAN", "program": "our DFT code", "known_error": "On alloys and other crystals with few anions or none in our tests, it missed measured formation enthalpies by 0.05 eV per atom and volumes by 1.5% on average. Its competing phases and elements may have used any of our builds. Put on one zero, their energies agreed within 0.13 meV per atom in nine of ten, but about one magnetic run in fifty ended in another state."}, "notes": ["A learned potential took the relaxation's first steps, and DFT finished it. No distortion of lower symmetry was looked for, except any that an order of spins or orbitals brings, so the crystal may be unstable against one.", "The values with spin–orbit coupling rest on a further run, with no atom moved and the spins started along c. All the others leave it out. In our tests on six compounds, our DFT code and VASP differed by 0.01 eV per atom on average in the coupling's effect on the formation energy.", "The hull is built from a list of measured and predicted phases of these elements, in the same method. Most of those were relaxed by a learned potential and then loosely by DFT, which in a few left the potential's cell as it was.", "In our tests the cohesive energies of 22 transition metals missed by 0.4 eV per atom on average, and a compound carries its elements' errors in proportion.", "The states at the Fermi level are averaged over about 0.1 eV.", "A label such as Pt1 counts that element's sites, in the structure's order.", "The formation energy is relative to bcc Mo, fcc Pt and fcc Cu.", "Our list of phases has no other structure of this formula, so none was compared.", "r²SCAN can give a metal moments that are too large, or that the real one lacks, and can choose the wrong order."], "caution": "Some of these results are doubtful; see the notes after them.", "values": {"formation_energy_eV_per_atom": -0.217, "energy_above_hull_meV_per_atom": 65, "cohesive_energy_eV_per_atom": 5.74, "band_gap_eV": 0.0, "states_at_fermi_level_per_eV_per_atom": 0.61, "unenhanced_sommerfeld_coefficient_mJ_per_K2_per_mol_of_atoms": 1.45, "density_g_per_cm3": 18.53, "volume_Å3_per_atom": 15.02, "magnetic_order": "antiferromagnetic", "kind_of_order_is_decided_in_this_method": false, "net_moment_μB_per_formula_unit": 0.0, "formation_energy_with_spin_orbit_eV_per_atom": -0.206, "band_gap_with_spin_orbit_eV": 0.0, "states_at_fermi_level_with_spin_orbit_per_eV_per_atom": 0.59, "dimensions_of_bonding": 3, "is_polar": false, "nearest_neighbours_Å": {"Mo–Pt": 2.69, "Pt–Cu": 2.76, "Pt–Pt": 2.76}, "neighbours": {"Mo": "12 Pt (4 at 2.69, 4 at 2.78 and 4 at 2.85 Å) [cuboctahedron]", "Pt1": "8 Pt at 2.76 Å and 4 Cu at 2.77 Å [cuboctahedron]", "Pt2": "8 Pt at 2.77 Å and 4 Mo at 2.85 Å [cuboctahedron]", "Pt3": "8 Pt at 2.77 Å and 4 Mo at 2.78 Å [cuboctahedron]", "Pt4": "2 Mo at 2.69 Å, 8 Pt (2 at 2.76 and 6 at 2.77 Å) and 2 Cu at 2.76 Å [cuboctahedron]", "Cu": "12 Pt (8 at 2.76 and 4 at 2.77 Å) [cuboctahedron]"}, "shortest_distances_of_other_pairs_Å": {"Mo–Cu": 3.79, "Mo–Mo": 3.92, "Cu–Cu": 3.92}, "lowest_mixture_of_other_formulas": [{"formula": "MoPt6Cu", "space_group": "P4/mmm", "share_of_atoms": 0.667, "formation_energy_eV_per_atom": -0.263, "structure_is_by_analogy": true}, {"formula": "MoPt4", "space_group": "I4/m", "share_of_atoms": 0.208, "formation_energy_eV_per_atom": -0.279, "structure_is_by_analogy": true}, {"formula": "MoPt2", "space_group": "Immm", "share_of_atoms": 0.125, "formation_energy_eV_per_atom": -0.387, "structure_is_from": "the Materials Project"}], "energy_above_that_mixture_meV_per_atom": 65}, "structure": {"cell": {"a": 3.924, "c": 11.702}, "sites": [["Mo", "2g", 0, 0, 0.3238], ["Pt", "1c", 0.5, 0.5, 0], ["Pt", "2e", 0, 0.5, 0.5], ["Pt", "2h", 0.5, 0.5, 0.3333], ["Pt", "4i", 0, 0.5, 0.1663], ["Cu", "1a", 0, 0, 0]], "relaxed_in": "r²SCAN", "before_relaxation": {"source": "a calculated one from the Alexandria database", "space_group": "P4/mmm", "cell": {"a": 3.959, "c": 11.797}, "sites": [["Mo", "2g", 0, 0, 0.3242], ["Pt", "1c", 0.5, 0.5, 0], ["Pt", "2e", 0, 0.5, 0.5], ["Pt", "2h", 0.5, 0.5, 0.3337], ["Pt", "4i", 0, 0.5, 0.1671], ["Cu", "1a", 0, 0, 0]]}}, "notes_on_the_results": {"notes": ["The magnetic order is undecided, since the lowest states are too close to rank with confidence."]}, "run_times": {"relaxation_and_ground_state": ["The learned potential PET-MAD, first guess at the structure, which DFT may not use (12 atoms): 15 s on 4 vCPUs (Intel Xeon).", "Our DFT code, r²SCAN single point, 4 runs (12 atoms): from 21 s (50 k-points, spin-polarised) to 75 s (256 k-points, spin-polarised, light settings) on 4 vCPUs (Intel Xeon), summing to 2.7 min.", "Our DFT code, r²SCAN single point, 14 runs (spin-polarised): from 8 s (12 atoms, 486 k-points) to 93 s (48 atoms, 64 k-points, light settings) on 16 vCPUs, summing to 8.1 min.", "Our DFT code, r²SCAN relaxation, 4 runs (spin-polarised): from 9 s (12 atoms, 196 k-points, 5 steps) to 1.9 min (24 atoms, 324 k-points, 4 steps) on 16 vCPUs, summing to 2.6 min.", "Our DFT code, r²SCAN single point with band energies (24 atoms, 324 k-points, bands at 77 k-points, spin-polarised): 1.9 min on 16 vCPUs (Intel Xeon).", "Our DFT code, r²SCAN single point with density of states (24 atoms, 98 k-points, 784-point k-mesh for the density of states, spin-polarised): 67 s on 16 vCPUs (Intel Xeon).", "Our DFT code, r²SCAN+SOC single point with density of states (24 atoms, 98 k-points, 784-point k-mesh for the density of states): 5.0 min on 16 vCPUs (Intel Xeon).", "Together these used 5.2 vCPU-hours."]}}